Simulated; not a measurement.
{"formula": "SrCuTaS4", "space_group": "P2_1/m", "property": "spin–orbit splittings at the band edges", "method": {"name": "r²SCAN with spin–orbit coupling", "program": "dft", "known_error": "In our tests on 11 semiconductors with no atom heavier than tellurium, r²SCAN's split-off energies were typically 5% under the measured ones (in Carrier and Wei, arXiv:cond-mat/0403409), while its gaps are usually too narrow, and its spin splittings have had only one test against measurement (Sakano et al., arXiv:1205.3005)."}, "notes": ["The bands, and so the gap, were made self-consistent with spin–orbit coupling, with no atom moved.", "The crystal has an inversion, which with time reversal keeps every level twofold, so no band's spins are split.", "Coordinates of k are in the reciprocal axes of the conventional cell.", "The remaining notes are on the crystal's structure and ground state.", "r²SCAN+rVV10 puts Cu's and Ag's filled d levels too high, so such a compound's gap is typically 0.6 to 1.1 eV too narrow, and can close."], "structure": {"cell": {"a": 5.682, "b": 7.841, "c": 7.777, "beta": 100.26}, "sites": [["Sr", "2e", 0.1874, 0.25, 0.1058], ["Cu", "2e", 0.3026, 0.25, 0.6957], ["Ta", "2e", 0.7929, 0.25, 0.6958], ["S", "2e", 0.495, 0.25, 0.4595], ["S", "2e", 0.6158, 0.25, 0.937], ["S", "4f", 0.0515, 0.024, 0.7311]], "relaxed_in": "r²SCAN+rVV10", "starting_structure": "a calculated one from the Alexandria database"}, "values": {"r²SCAN_gap_without_the_coupling_eV": 2.17, "r²SCAN_gap_with_the_coupling_eV": 2.13, "valence_top_at": "zone-boundary point k = (0.5, 0, 0)", "conduction_bottom_at": "near k = (0.27, 0, −0.23)", "valence_spin_splitting_meV": 0, "valence_spin_splitting_coefficient_α_eV_Å": 0, "conduction_spin_splitting_meV": 0, "conduction_spin_splitting_coefficient_α_eV_Å": 0}, "ground_state": {"method": "r²SCAN+rVV10", "program": "dft", "energy_above_hull_meV_per_atom": 105, "magnetic_order": "none"}, "notes_on_the_results": {"notes": ["Without the coupling, neither edge is a threefold level that lies clear of the other bands, so no split-off energy is given."]}, "run_times": {"this_property": ["r²SCAN single point (14 atoms, 36 k-points): 8 s on 4 vCPUs (AMD EPYC).", "r²SCAN single point (14 atoms, 120 k-points): 8 s on 16 vCPUs (AMD EPYC).", "r²SCAN single point with band energies, 2 runs (14 atoms, 36 k-points): 13 s (bands at 75 k-points) and 17 s (bands at 49 k-points) on 16 vCPUs (AMD EPYC).", "r²SCAN single point with band energies (14 atoms, 36 k-points, bands at 15 k-points): 11 s on 4 vCPUs (AMD EPYC).", "r²SCAN+SOC single point with band energies (14 atoms, 36 k-points, with a search for the band edges over many further k-points): 19 s on 16 vCPUs (AMD EPYC).", "Together these used 16 vCPU-minutes."]}}